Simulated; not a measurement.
{"guest": "Sb", "face": "Ni(111)", "about": "Sb in place of Ni, from the face inwards. That bears on whether it gathers at the face of a growing film of Ni, or is buried in it.", "method": "Plane-wave PAW DFT in VASP 6.6.1, with its usual datasets at 450 eV. rev-vdW-DF2 made the structures, from the proposals of the learned potential PET-MAD. RPBE, BEEF-vdW and r²SCAN+rVV10 are single points on those, with all lengths scaled to each one's own lattice. The face is an ideal one, in a small cell with no other defect, and energies are electronic unless they say otherwise. The slab is Ni54, 10.1 Å thick with its lowest 18 atoms held, in a cell of 0.48 nm² by 23.6 Å. Its k-mesh is 3×3 for structures and 5×5 for energies, which are extrapolated from a Gaussian smearing of 0.2 eV, and have a dipole correction. The slab is a ferromagnet in every run, and rev-vdW-DF2's nonlocal term has its form for spin. Against rev-vdW-DF2's, lengths are +1.8% in RPBE, +1.2% in BEEF-vdW, -0.6% in r²SCAN+rVV10. The guest is counted from SbH3 less 3/2 H2, in the gas, and the atom that it replaces from ferromagnetic solid Ni.", "search": "One Ni atom was replaced in each of 3 of its planes. At each site, PET-MAD relaxed 32 starts up to 1.5 Å off the site, and DFT the lowest one or two that stayed within 2.4 Å of it and left the other atoms on theirs. Any structure in which whole planes of the film had slid was set aside, even if lower, since these values are for the unfaulted film. The guest may be lower between the atoms, on top of the face, or where a neighbour has filled the site, none of which is sought here, and nor is any barrier.", "known_errors": ["Our check against measurements, mostly quoted ones, had only lone atoms in pure metals, with no halogen and only two on a lattice site. It added the interstitials' zero-point energies. For the deepest H's energy against the enthalpy of solution in the bulk, in 14 cases (H), rev-vdW-DF2 was off by a mean 0.11 eV (24% of their mean size), and by 21% in the changes between them, which met our mark. The first figure is 42% in RPBE, 52% in BEEF-vdW and 23% in r²SCAN+rVV10. For the face's state against the deepest, beside the enthalpy of segregation, in 15 cases (C, S, Si and H), rev-vdW-DF2 was off by a mean 0.29 eV (23% of their mean size), and by 56% in the changes between them, which missed our mark. The first figure is 25% in RPBE, 25% in BEEF-vdW and 30% in r²SCAN+rVV10. Those on a lattice site were off by 0.70 eV (50%) and 0.75 eV (79%), against measurements that we had marked beforehand as weak.", "In random samples, the differences between a case's states and tops moved by a mean 0.01 eV (1% of their mean size) and at most 0.10 eV, in 174 cases, with two more k-points each way in rev-vdW-DF2. Lone atoms' formation energies then moved by a mean 0.01 eV (1% of their mean size) and at most 0.14 eV, in 171 cases. The Bader charges' grid wasn't tested.", "Our DFT code, a second code with its own datasets, differed on the energies between states and tops by a mean 0.02 eV (1% of their mean size) and at most 0.14 eV, in 122 cases, and in r²SCAN+rVV10 by a mean 0.02 eV (1% of their mean size) and at most 0.15 eV, in 122 cases. It didn't repeat the formation energies.", "On lattice sites, a larger slab moved those differences in rev-vdW-DF2 by a mean 0.11 eV (13% of their mean size) and at most 0.53 eV, in 18 cases, and the formation energies by a mean 0.09 eV (5% of their mean size) and at most 0.59 eV, in 20 cases.", "Between the atoms, a larger slab moved those differences in rev-vdW-DF2 by a mean 0.08 eV (4% of their mean size) and at most 0.37 eV, in 9 cases, and the formation energies by a mean 0.05 eV (4% of their mean size) and at most 0.20 eV, in 9 cases.", "With three times the starts, on the same potential, 1 of 119 states and 1 of 15 tops were new or over 0.05 eV lower."], "sites": [{"site_under_the_outermost_atoms_Å": 0.0, "the_guest_lies": "in the site", "formation_energy_eV": {"rev-vdW-DF2": -3.22, "RPBE": -2.6, "BEEF-vdW": -2.94, "r²SCAN+rVV10": -3.11, "range": "0.62 eV, 21% of their mean size", "signs": "agree"}, "energy_over_that_at_4.0_Å_eV": {"rev-vdW-DF2": -1.79, "RPBE": -1.62, "BEEF-vdW": -1.57, "r²SCAN+rVV10": -1.9, "range": "0.33 eV, 19% of their mean size", "signs": "agree"}, "in_rev-vdW-DF2": {"move_off_the_site_Å": 0.58, "height_over_the_clean_face's_outermost_atoms_Å": 0.58, "nearest_neighbours_Å": {"Ni": [2.57, 2.57, 2.57, 2.57, 2.57, 2.57, 2.93, 2.93, 2.93]}, "bader_charge_e": 0.25, "largest_move_of_a_film_atom_Å": 0.04, "change_of_the_cell's_moment_μB": -2.0, "it_and_its_neighbours_Å": "Sb 0.00 0.00 0.58; Ni -2.51 -0.01 0.00; Ni -1.26 -2.17 0.00; Ni 1.25 2.17 0.00; Ni -1.25 2.17 0.00; Ni 1.26 -2.17 0.00; Ni 2.51 -0.01 0.00; Ni -1.23 0.71 -1.98; Ni 1.23 0.71 -1.98; Ni 0.00 -1.42 -1.98"}}, {"site_under_the_outermost_atoms_Å": 2.0, "the_guest_lies": "in the site", "formation_energy_eV": {"rev-vdW-DF2": -1.43, "RPBE": -0.96, "BEEF-vdW": -1.36, "r²SCAN+rVV10": -1.11, "range": "0.47 eV, 39% of their mean size", "signs": "agree"}, "energy_over_that_at_4.0_Å_eV": {"rev-vdW-DF2": 0.0, "RPBE": 0.02, "BEEF-vdW": 0.01, "r²SCAN+rVV10": 0.1, "range": "0.10 eV, of values near zero", "signs": "too near zero to tell"}, "in_rev-vdW-DF2": {"move_off_the_site_Å": 0.09, "height_over_the_clean_face's_outermost_atoms_Å": -1.9, "nearest_neighbours_Å": {"Ni": [2.52, 2.52, 2.52, 2.52, 2.52, 2.52, 2.54, 2.54, 2.54, 2.59, 2.59, 2.59]}, "bader_charge_e": 0.54, "largest_move_of_a_film_atom_Å": 0.19, "change_of_the_cell's_moment_μB": -3.4, "it_and_its_neighbours_Å": "Sb 0.00 0.00 -1.90; Ni 2.51 0.00 -1.95; Ni 1.26 -2.18 -1.95; Ni -1.26 -2.18 -1.95; Ni 1.25 2.18 -1.95; Ni -1.26 2.18 -1.95; Ni -2.52 0.00 -1.95; Ni 1.27 -0.73 0.18; Ni 0.00 1.46 0.18; Ni -1.27 -0.73 0.18; Ni 0.00 -1.45 -4.04; Ni 1.26 0.73 -4.04; Ni -1.26 0.73 -4.04"}}, {"site_under_the_outermost_atoms_Å": 4.0, "the_guest_lies": "in the site", "formation_energy_eV": {"rev-vdW-DF2": -1.43, "RPBE": -0.98, "BEEF-vdW": -1.37, "r²SCAN+rVV10": -1.21, "range": "0.45 eV, 36% of their mean size", "signs": "agree"}, "in_rev-vdW-DF2": {"move_off_the_site_Å": 0.07, "height_over_the_clean_face's_outermost_atoms_Å": -3.95, "nearest_neighbours_Å": {"Ni": [2.52, 2.52, 2.52, 2.52, 2.52, 2.52, 2.56, 2.56, 2.57, 2.57, 2.57, 2.57]}, "bader_charge_e": 0.48, "largest_move_of_a_film_atom_Å": 0.16, "change_of_the_cell's_moment_μB": -3.0, "it_and_its_neighbours_Å": "Sb 0.00 0.00 -3.95; Ni -2.52 0.00 -3.96; Ni -1.26 2.18 -3.96; Ni 1.26 2.18 -3.96; Ni -1.26 -2.18 -3.96; Ni 2.52 0.00 -3.96; Ni 1.26 -2.18 -3.96; Ni 0.00 1.46 -1.84; Ni -1.27 -0.73 -1.84; Ni -1.26 0.73 -6.06; Ni 1.27 -0.73 -1.84; Ni 0.00 -1.46 -6.06; Ni 1.27 0.73 -6.06"}}], "run_times": ["rev-vdW-DF2 single points on a crystal at several volumes in VASP (1 atoms): 356 s on 16 vCPUs (AMD EPYC).", "RPBE single points on a crystal at several volumes in VASP (1 atoms): 41 s on 16 vCPUs (AMD EPYC).", "BEEF-vdW single points on a crystal at several volumes in VASP (1 atoms): 380 s on 16 vCPUs (AMD EPYC).", "r²SCAN+rVV10 single points on a crystal at several volumes in VASP (1 atoms): 106 s on 16 vCPUs (AMD EPYC).", "a search with the learned potential PET-MAD, 4 runs (54 atoms): 39 to 69 s each on 16 vCPUs (AMD EPYC, Intel Xeon).", "rev-vdW-DF2 relaxation of a slab in VASP, with the learned potential PET-MAD choosing the steps, 5 runs (54 atoms): 1,808 to 2,557 s each on 16 vCPUs (AMD EPYC).", "rev-vdW-DF2 single point on a slab in VASP, with Bader's charges by critic2, 4 runs (54 atoms): 2,509 to 4,289 s each on 16 vCPUs (AMD EPYC, Intel Xeon).", "RPBE, BEEF-vdW and r²SCAN+rVV10 single points on a slab in VASP, 4 runs (54 atoms): 7,353 to 14,214 s each on 16 vCPUs (AMD EPYC, Intel Xeon).", "rev-vdW-DF2 relaxation of a molecule, and its single points in four functionals, in VASP, 2 runs (2 to 4 atoms): 132 to 213 s each on 16 vCPUs (AMD EPYC)."]}